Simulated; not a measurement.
{"formula": "MgMnTaO6", "space_group": "P4_2nm", "property": "relaxed structure and formation energy", "method": {"name": "r²SCAN+U (U = 1.7 eV on Mn)", "program": "dft", "known_error": "On oxides and halides with a U in our tests, it missed measured formation enthalpies by 0.03 eV per atom and volumes by 1% on average. Its competing phases and elements may have used any of our builds. Put on one zero, their energies agreed within 0.13 meV per atom in nine of ten, but about one magnetic run in fifty ended in another state."}, "notes": ["A learned potential took the relaxation's first steps, and DFT finished it. No distortion of lower symmetry was looked for, except any that an order of spins or orbitals brings, so the crystal may be unstable against one.", "The values with spin–orbit coupling rest on a further run, with no atom moved and the spins started along c. All the others leave it out.", "The hull is built from a list of measured and predicted phases of these elements, in the same method. Most of those were relaxed by a learned potential and then loosely by DFT, which in a few left the potential's cell as it was.", "The energies of the metals with a U, and of O₂, F₂ and Cl₂, each have a shift that is fitted to measured formation enthalpies.", "A label such as O1 counts that element's sites, in the structure's order.", "The formation energy is relative to hcp Mg, Mn's fitted energy, bcc Ta and O₂'s fitted energy.", "Our list of phases has no other structure of this formula, so none was compared.", "r²SCAN+U can choose the wrong magnetic order, or give one to a crystal that really has none."], "caution": "Some of these results are doubtful; see the notes after them.", "values": {"formation_energy_eV_per_atom": -2.449, "energy_above_hull_meV_per_atom": 144, "band_gap_eV": 0.0, "states_at_fermi_level_per_eV_per_atom": 0.33, "unenhanced_sommerfeld_coefficient_mJ_per_K2_per_mol_of_atoms": 0.77, "density_g_per_cm3": 6.19, "volume_Å3_per_atom": 10.62, "magnetic_order": "ferromagnetic", "kind_of_order_is_decided_in_this_method": false, "net_moment_μB_per_formula_unit": 2.0, "formation_energy_with_spin_orbit_eV_per_atom": -2.447, "band_gap_with_spin_orbit_eV": 0.0, "states_at_fermi_level_with_spin_orbit_per_eV_per_atom": 0.33, "dimensions_of_bonding": 3, "is_polar": true, "nearest_neighbours_Å": {"Mn–O": 1.87, "Ta–O": 1.95, "Mg–O": 2.02}, "neighbours": {"Mg": "6 O (2 at 2.02, 2 at 2.08 and 2 at 2.12 Å) [MgO₆ octahedron, angles 77 to 101°]", "Mn": "6 O (2 at 1.87, 2 at 1.89 and 2 at 1.90 Å) [MnO₆ octahedron, angles 81 to 96°]", "Ta": "6 O (2 at 1.95, 2 at 1.97 and 2 at 2.02 Å) [TaO₆ octahedron, angles 78 to 98°]", "O1": "1 Mn at 1.90 Å, 1 Ta at 1.95 Å and 1 Mg at 2.02 Å", "O2": "1 Mn at 1.89 Å, 1 Ta at 1.97 Å and 1 Mg at 2.08 Å", "O3": "1 Mn at 1.87 Å, 1 Ta at 2.02 Å and 1 Mg at 2.12 Å"}, "shortest_distances_of_other_pairs_Å": {"Mn–Ta": 2.96, "Mg–Mn": 2.99, "Mg–Ta": 3.08}, "lowest_mixture_of_other_formulas": [{"formula": "MgTa2O6", "space_group": "Pbcn", "share_of_atoms": 0.5, "formation_energy_eV_per_atom": -3.239, "structure_is_by_analogy": true}, {"formula": "Mg2Mn3O8", "space_group": "R-3m", "share_of_atoms": 0.361, "formation_energy_eV_per_atom": -2.27, "structure_is_by_analogy": true}, {"formula": "MnO2", "space_group": "P4_2/mnm", "share_of_atoms": 0.083, "formation_energy_eV_per_atom": -1.836, "structure_is_from": "the Materials Project"}, {"formula": "O2", "share_of_atoms": 0.056}], "energy_above_that_mixture_meV_per_atom": 144}, "structure": {"cell": {"a": 4.602, "c": 9.025}, "sites": [["Mg", "2a", 0, 0, 0], ["Mn", "2a", 0, 0, 0.331], ["Ta", "2a", 0, 0, 0.6588], ["O", "4c", 0.1891, 0.1891, 0.4909], ["O", "4c", 0.1993, 0.1993, 0.1795], ["O", "4c", 0.2127, 0.2127, 0.8223]], "relaxed_in": "r²SCAN+U (U = 1.7 eV on Mn)", "before_relaxation": {"source": "a calculated one from the Alexandria database", "space_group": "P4_2nm", "cell": {"a": 4.679, "c": 9.115}, "sites": [["Mg", "2a", 0, 0, 0], ["Mn", "2a", 0, 0, 0.3323], ["Ta", "2a", 0, 0, 0.664], ["O", "4c", 0.1877, 0.1877, 0.4933], ["O", "4c", 0.1984, 0.1984, 0.1775], ["O", "4c", 0.21, 0.21, 0.8212]]}}, "notes_on_the_results": {"notes": ["The states at the Fermi level are averaged over about 0.1 eV. Its bands overlap so little that this average may be what gives it most of them, so they and the Sommerfeld coefficient are only rough.", "Through its 6 O, Mg shares edges with 1 Mn and 1 Ta, and corners with 4 Mn and 4 Ta. Through its 6 O, Mn shares edges with 1 Mg and 1 Ta, and corners with 4 Mg and 4 Ta. Through its 6 O, Ta shares edges with 1 Mg and 1 Mn, and corners with 4 Mg and 4 Mn.", "The MgTa₂O₆ in the mixture lies 6 meV per atom below a measured form, which is in space group P4_2/mnm (COD 2002433).", "The magnetic order is undecided, since the lowest states are too close to rank with confidence.", "Occupations of the d shells' natural orbitals, out of 1 for each spin, with U = 1.7 eV on Mn: Mn, majority 0.99 × 2, 0.93, 0.49, 0.48 and minority 0.33, 0.32, 0.14, 0.13, 0.11.", "The electrons with a U may settle in several states, and this is the lowest that a search found in this cell.", "Any gap is under 0.05 eV, as the valence and conduction bands touch or nearly do.", "The crystal comes out as a metal with its U, which suits insulators: a U favours moments, and an order of charges or orbitals that would open a gap can be missed."]}, "run_times": {"relaxation_and_ground_state": ["The learned potential PET-OMat, first guess at the structure, which DFT may not use (18 atoms): 11 s on 4 vCPUs (Intel Xeon).", "r²SCAN+U single point, 17 runs (18 atoms): from 12 s (32 k-points, spin-polarised, light settings) to 40 s (75 k-points, spin-polarised) on 4 vCPUs (AMD EPYC), summing to 6.0 min.", "r²SCAN+U single point, 16 runs (spin-polarised): from 14 s (18 atoms, 150 k-points, light settings) to 1.9 min (72 atoms, 64 k-points, light settings) on 16 vCPUs, summing to 8.5 min.", "r²SCAN+U search for the lowest filling of the orbitals, 2 runs (18 atoms, 18 k-points, spin-polarised, light settings): 13 to 15 s each on 4 vCPUs (AMD EPYC).", "r²SCAN+U relaxation, 2 runs (18 atoms, 192 k-points, spin-polarised): 31 s (8 steps) and 34 s (6 steps) on 16 vCPUs (AMD EPYC).", "r²SCAN+U single point with band energies, 2 runs (18 atoms, 512 k-points, spin-polarised): 27 s (bands at 10 k-points) and 36 s (bands at 121 k-points) on 16 vCPUs (AMD EPYC).", "r²SCAN+U single point with density of states (18 atoms, 128 k-points, 1,024-point k-mesh for the density of states, spin-polarised): 25 s on 16 vCPUs (AMD EPYC).", "r²SCAN+U+SOC single point with density of states (18 atoms, 128 k-points, 1,024-point k-mesh for the density of states): 51 s on 16 vCPUs (AMD EPYC).", "Together these used 3.6 vCPU-hours."]}}